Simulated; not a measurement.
{"formula": "K2FeF5·H2O", "space_group": "C2/c", "property": "refractive index and optical absorption", "method": {"name": "r²SCAN+U by independent particles, moved to HSE06's gap, without excitons, local fields, phonons or spin–orbit coupling", "program": "dft", "known_error": "We have no test on magnets, and in our tests on 54 other crystals with direct gaps over 1.2 eV, it missed the refractive index measured below the gap by 3% on average."}, "notes": ["In a magnet one shift for all transitions is crude, and those within an ion's own shell, which colour many such crystals, are missing.", "The onsets share the error of HSE06's gap. In our tests on 44 magnetic insulators of 3d metals, HSE06 missed the measured gap, mostly an edge of absorption, by 0.7 eV on average, and was usually too wide.", "Coordinates of k are in the reciprocal axes of the conventional cell.", "The remaining notes are on the crystal's structure and ground state.", "In our tests on five chlorides and bromides, the gap in r²SCAN with a U was up to 1.5 eV too narrow. We have tested no fluoride, whose gap may be several eV too narrow.", "r²SCAN+U can choose the wrong magnetic order, or give one to a crystal that really has none."], "caution": "Some of these results are doubtful; see the notes after them.", "values": {"refractive_index_at_long_wavelengths": 1.45, "electronic_permittivity": 2.1, "refractive_index_at_589_nm": 1.46, "refractive_index_at_589_nm_by_polarisation": {"at 41° from a": 1.45, "along b": 1.45, "at 33° from c": 1.48}, "birefringence_at_long_wavelengths": 0.03, "birefringence_at_589_nm": 0.031, "abbe_number": 57, "onset_of_direct_absorption_at_1_per_μm_eV": 5.52, "onset_above_band_gap_eV": 0.39, "onset_of_direct_absorption_at_10_per_μm_eV": 6.38, "direct_absorption_at_589_nm_per_μm": 0, "efficiency_of_an_ideal_solar_cell_0.5_μm_thick_by_direct_absorption_percent": 0.0}, "structure": {"cell": {"a": 9.714, "b": 7.879, "c": 7.868, "beta": 97.92}, "sites": [["K", "8f", 0.2027, 0.004, 0.0381], ["Fe", "4e", 0, 0.2958, 0.25], ["O", "4e", 0, 0.5581, 0.25], ["H", "8f", 0.0293, 0.3729, 0.6564], ["F", "4e", 0, 0.0512, 0.25], ["F", "8f", 0.0793, 0.2959, 0.4911], ["F", "8f", 0.1843, 0.3063, 0.1871]], "relaxed_in": "r²SCAN+U (U = 2.5 eV on Fe)", "starting_structure": "a calculated one from the Materials Project"}, "ground_state": {"method": "r²SCAN+U", "program": "dft", "energy_above_hull_meV_per_atom": 2, "magnetic_order": "antiferromagnetic"}, "notes_on_the_results": {"notes": ["Every transition is moved up by 1.32 eV, which makes the least direct gap 5.14 eV, as in HSE06. That is also its band gap, to within 0.02 eV.", "The transition across r²SCAN+U's least direct gap, at the zone-boundary point k = (0, 0, 0.5), is forbidden or nearly so: its Kane energy 2|p|²/m is under 0.01 eV. No transition at that point up to 3.0 eV higher has a mean Kane energy of 1 eV.", "Direct absorption that is under 1 per μm, but can still matter in a thick piece, begins at the least direct gap of 5.14 eV.", "Some polarisation reaches 1 per μm at 5.30 eV, but from 5.31 to 5.50 eV none does, and only at 5.57 eV do they all. The first polarisation lies at 34° from a and the last nearly perpendicular to the bc plane, 49° apart. In between, the strongest absorption falls back to 0.01 per μm, at 5.40 eV.", "Up to 12 eV, the mean ε₂, smoothed, has peaks of 2.0 at 6.5 eV, 0.89 at 7.6 eV, 2.1 at 8.9 eV and 0.66 at 10.9 eV.", "A weaker band lies below the main absorption, and the onset at 1 per μm may be either's."]}, "run_times": {"this_property": ["HSE06 single point with band energies (22 atoms, 18 k-points, bands at 5 k-points, spin-polarised): 82 s on 16 vCPUs (AMD EPYC).", "r²SCAN+U single point with independent-particle optics, 2 runs (22 atoms, 147 k-points, spin-polarised): 72 s (1 k-point for the optics, 48 empty bands) and 13 min (75 empty bands) on 16 vCPUs (AMD EPYC).", "Together these used 4.2 vCPU-hours."]}}